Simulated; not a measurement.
{"material": "amorphous SiO₂/largely crystalline HfO₂ with an oxide layer of 50% Tm and 50% Y", "family": "dipole layers between amorphous silica and largely crystalline hafnia", "design": {"dopant": "Y", "codopant": "Tm", "share": 50}, "added_cations_1e14_per_cm2": {"Tm": 3.63, "Y": 3.63}, "method": "Learned potentials made this structure. NEP89 quenched the two films, and PET-MAD relaxed them, and then, with every mass set to 25 u, melted the middle of the stack at 5000 K, held it at 3200 K for 4.5 ps, cooled it to 1400 K in 9 ps and then to 100 K, and relaxed it. r²SCAN in our DFT code at 500 eV (PAW, Γ point, dipole correction) then relaxed it for up to 12 steps, towards 0.12 eV/Å. Atoms tagged 0 stayed where the potentials put them, and those tagged 2 moved as one body. The undoped stacks' and crystalline oxides' values were calculated beforehand in our DFT code, with the same PAW files. A threshold shift is the vacuum step of a blank, which is the same stack with a layer of HfO₂, less this stack's. The learned potential is poor for open 4f shells, so it melted Lu in place of Tm, and only the DFT relaxation tells the two apart. There Tm is trivalent, with its 4f electrons held in the core, so their levels are left out of the gap.", "check_against_measurements": "This method missed its check: for six elements, differences between mean shifts were 0.32 V off, where 0.25 was allowed and predicting no change gives 0.44. That supports a large change's direction, and not its size. The other quantities are unchecked. No measured shift was compared for Tm. Measured with Y alone, in other stacks: −0.14 V for 0.1 nm of its oxide, and −0.22 V for 0.7 nm (Zheng et al., IEEE Transactions on Electron Devices, 2022).", "limits": "There is no silicon channel, gate metal or fixed charge, and the layer was put at the interface by hand. The potentials have no explicit long-range electrostatics. PET-MAD's energies favour large dipoles more than r²SCAN's do, so it probably exaggerates differences between layers. The slab's free faces can set its gap. The melt's height is fixed by an assumed volume for each oxide, which the added thickness mostly repeats.", "note": "This is one small glass. Its step scatters from glass to glass by 0.6 to 1.2 V, depending on the layer, so only the mean of many is a prediction. A state's shares are as our DFT code divides it among the atoms, and another division would give other shares.", "caution": "Some of these results are doubtful; see the notes after them.", "zero_of_the_shifts": "The blank only adds HfO₂ to HfO₂, which should shift nothing, yet its vacuum step lies 0.26 ± 0.05 V from that of the stack with no layer, for an unknown cause. So the zero of these shifts is unsure by about that much, and those from the blank were mostly more negative than the measured ones.", "threshold_shift_of_all_cells_V": {"mean": -0.305, "standard_error": 0.077, "cells": 127, "mean_from_the_stack_with_no_layer": -0.043}, "r2SCAN": {"vacuum_step_hafnia_less_silica_eV": -1.887, "slab_gap_eV": 4.066, "highest_filled_state_shares": {"O": 0.96, "Si": 0.03, "Hf": 0.0, "Y": 0.01, "Tm": 0.01}, "lowest_empty_state_shares": {"O": 0.4, "Si": 0.0, "Hf": 0.6, "Y": 0.0, "Tm": 0.0}, "threshold_shift_V": 0.971, "largest_force_left_eV_per_angstrom": 0.087, "dopants": {"Tm": {"effective_coordination_number": 5.13, "oxygen_bond_angstrom": 2.184, "share_of_its_oxygens_on_Si": 0.88, "share_of_its_oxygens_on_Hf": 0.12}, "Y": {"effective_coordination_number": 5.87, "oxygen_bond_angstrom": 2.292, "share_of_its_oxygens_on_Si": 0.67, "share_of_its_oxygens_on_Hf": 0.42}}, "Si_O_Si_bridges": 36, "oxygens_on_one_Si": 24, "O_O_bonds": 0}, "structure_from_the_learned_potentials": {"cell_angstrom": [10.5, 10.5, 30.0], "elements": "O O O O O O O O O O Si O O Si O Si O Si Si Si O O Si O Si Si O O O O O O O O O Si Si Si Si O O O O Si Si Si Si O O O O O O Si O Si Si Si O Si Si O O O Si O O O O O O O O O Hf O O Hf O O O O Hf Hf O Hf Hf O O O O O O O Hf Hf Hf O O O Hf O O O O Hf O O O O O Hf Hf O O O O Hf O O O Hf Hf O O Hf Hf O O O Hf O Hf O O Hf Hf O Hf O Hf O O O O O Y Tm Y O O O Tm O O Y O Tm O O O Y O Tm", "tags": "11111101011001100110110011000111111010000000110010101101010001010100000021221212222211112112111112211221111222121222221121212211222221111121221111111111111111111111", "positions_angstrom": [[2.05, 6.357, 12.394], [4.487, 7.057, 14.5], [9.658, 9.66, 11.328], [0.654, 1.177, 10.972], [9.976, 3.746, 10.786], [1.383, 7.682, 18.385], [4.453, 9.65, 7.209], [10.312, 0.638, 17.155], [8.537, 1.467, 6.761], [9.221, 6.236, 11.562], [2.856, 5.116, 11.803], [7.376, 3.233, 5.448], [0.946, 4.693, 7.45], [4.575, 2.845, 17.018], [5.567, 0.15, 11.029], [6.876, 3.673, 9.371], [5.668, 2.308, 6.973], [4.751, 0.194, 12.494], [0.826, 2.818, 10.783], [7.638, 4.477, 6.489], [7.556, 4.645, 10.442], [6.978, 2.11, 9.872], [7.037, 1.801, 6.233], [3.736, 7.984, 9.268], [8.894, 1.353, 16.817], [10.362, 10.373, 10.085], [4.227, 7.091, 6.862], [0.634, 2.072, 7.041], [2.06, 8.692, 7.343], [0.683, 9.271, 13.612], [3.915, 4.531, 12.914], [3.612, 5.559, 10.42], [3.992, 9.26, 12.694], [6.055, 10.48, 13.498], [9.701, 5.802, 14.09], [10.15, 5.696, 7.473], [8.742, 6.634, 13.054], [1.544, 3.213, 7.779], [5.978, 0.838, 9.62], [6.539, 0.26, 5.856], [0.088, 8.867, 9.175], [5.784, 6.479, 8.838], [7.687, 3.846, 7.987], [4.573, 2.698, 8.099], [4.411, 7.876, 15.951], [4.647, 6.81, 10.009], [0.469, 8.68, 7.593], [9.09, 5.178, 6.348], [5.416, 7.247, 11.337], [5.279, 3.87, 9.013], [4.209, 6.896, 17.262], [10.352, 9.984, 6.817], [3.267, 1.896, 17.268], [9.739, 9.607, 12.971], [9.738, 0.863, 8.948], [0.525, 5.657, 15.182], [5.798, 6.813, 7.231], [9.125, 5.099, 10.416], [4.536, 1.378, 9.055], [9.944, 0.983, 7.347], [3.575, 8.362, 7.679], [7.226, 6.261, 13.495], [6.461, 5.6, 6.402], [5.881, 1.916, 17.314], [6.073, 9.755, 7.072], [1.89, 3.645, 11.777], [9.519, 5.755, 8.967], [6.605, 8.215, 6.92], [3.15, 3.108, 7.438], [6.627, 10.364, 8.488], [1.504, 2.949, 9.367], [10.481, 7.232, 7.076], [4.718, 1.282, 22.735], [3.158, 8.897, 15.795], [1.216, 8.003, 24.124], [1.213, 9.257, 22.541], [7.451, 7.407, 18.367], [6.464, 5.419, 23.024], [4.766, 10.123, 18.879], [1.218, 6.532, 22.737], [6.464, 4.044, 24.494], [8.212, 9.259, 22.542], [9.965, 5.42, 23.024], [4.717, 2.752, 24.126], [2.974, 7.768, 20.356], [1.048, 3.982, 20.424], [10.304, 1.16, 19.254], [4.744, 4.098, 18.11], [8.215, 6.535, 22.734], [7.847, 0.274, 16.167], [1.374, 10.194, 18.801], [1.218, 4.006, 22.544], [6.376, 7.886, 20.738], [6.454, 10.458, 20.913], [2.913, 6.33, 18.889], [1.183, 8.884, 20.317], [3.11, 0.933, 19.04], [2.967, 1.604, 24.552], [2.965, 4.045, 24.503], [8.916, 2.525, 15.747], [8.22, 4.031, 20.407], [9.961, 1.606, 24.552], [2.967, 6.856, 24.552], [6.555, 5.099, 20.988], [9.815, 2.742, 20.432], [6.231, 5.839, 18.053], [9.073, 0.433, 13.527], [6.465, 9.296, 24.5], [8.216, 1.287, 22.726], [4.716, 6.534, 22.733], [2.943, 10.306, 20.896], [9.963, 0.169, 23.025], [4.893, 4.061, 20.379], [6.464, 6.853, 24.551], [9.965, 6.855, 24.55], [4.721, 9.258, 22.539], [4.712, 4.007, 22.543], [2.965, 0.17, 23.024], [1.295, 7.063, 15.315], [10.021, 10.418, 20.79], [1.214, 1.282, 22.741], [4.724, 8.933, 20.532], [4.717, 8.003, 24.124], [9.951, 5.248, 20.836], [2.966, 9.296, 24.493], [8.215, 2.753, 24.12], [6.391, 1.124, 19.114], [4.824, 6.026, 19.529], [8.215, 4.011, 22.538], [6.47, 1.602, 24.549], [8.214, 8.004, 24.125], [9.964, 4.047, 24.496], [6.468, 0.167, 23.024], [2.948, 4.848, 20.769], [1.54, 2.214, 19.518], [7.662, 8.905, 17.025], [8.011, 8.868, 20.47], [1.279, 5.115, 18.797], [1.215, 2.755, 24.129], [6.716, 2.734, 20.217], [2.966, 5.417, 23.029], [9.96, 9.297, 24.497], [9.834, 7.959, 20.137], [5.947, 8.482, 16.027], [8.482, 1.829, 18.344], [4.426, 3.432, 15.493], [2.808, 2.964, 13.99], [2.435, 8.03, 13.592], [5.997, 8.188, 13.127], [8.708, 8.271, 13.244], [3.855, 1.447, 12.871], [7.723, 9.964, 18.766], [8.346, 4.502, 15.432], [9.485, 8.22, 16.819], [1.342, 4.353, 14.766], [9.839, 6.451, 18.401], [6.564, 5.395, 16.16], [5.54, 4.927, 14.247], [4.396, 2.122, 19.908], [10.076, 5.366, 16.49], [7.063, 3.472, 14.035], [1.019, 9.012, 16.602], [8.004, 4.894, 18.594], [7.446, 1.399, 14.269]]}, "structure_after_r2SCAN": {"cell_angstrom": [10.5, 10.5, 30.0], "elements": "O O O O O O O O O O Si O O Si O Si O Si Si Si O O Si O Si Si O O O O O O O O O Si Si Si Si O O O O Si Si Si Si O O O O O O Si O Si Si Si O Si Si O O O Si O O O O O O O O O Hf O O Hf O O O O Hf Hf O Hf Hf O O O O O O O Hf Hf Hf O O O Hf O O O O Hf O O O O O Hf Hf O O O O Hf O O O Hf Hf O O Hf Hf O O O Hf O Hf O O Hf Hf O Hf O Hf O O O O O Y Tm Y O O O Tm O O Y O Tm O O O Y O Tm", "tags": "11111101011001100110110011000111111010000000110010101101010001010100000021221212222211112112111112211221111222121222221121212211222221111121221111111111111111111111", "positions_angstrom": [[2.017, 6.274, 12.272], [4.46, 6.934, 14.321], [9.818, 9.566, 11.363], [0.645, 1.153, 10.952], [9.952, 3.722, 10.77], [1.422, 7.432, 18.174], [4.453, 9.65, 7.209], [10.425, 0.472, 16.867], [8.537, 1.467, 6.761], [9.255, 6.255, 11.506], [2.838, 5.036, 11.697], [7.376, 3.233, 5.448], [0.946, 4.693, 7.45], [4.735, 2.601, 16.72], [5.613, 0.064, 10.981], [6.876, 3.673, 9.371], [5.668, 2.308, 6.973], [4.73, 0.107, 12.391], [0.796, 2.789, 10.76], [7.638, 4.477, 6.489], [7.554, 4.647, 10.443], [6.973, 2.11, 9.878], [7.037, 1.801, 6.233], [3.736, 7.984, 9.268], [8.962, 1.106, 16.607], [10.375, 10.351, 10.082], [4.227, 7.091, 6.862], [0.634, 2.072, 7.041], [2.06, 8.692, 7.343], [0.675, 9.218, 13.773], [3.935, 4.449, 12.759], [3.556, 5.51, 10.301], [3.97, 9.181, 12.562], [5.982, 10.405, 13.454], [9.726, 5.708, 13.994], [10.15, 5.696, 7.473], [8.784, 6.6, 13.004], [1.544, 3.213, 7.779], [5.978, 0.838, 9.62], [6.539, 0.26, 5.856], [0.088, 8.867, 9.175], [5.784, 6.479, 8.838], [7.687, 3.846, 7.987], [4.573, 2.698, 8.099], [4.439, 7.73, 15.782], [4.611, 6.763, 9.977], [0.469, 8.68, 7.593], [9.09, 5.178, 6.348], [5.356, 7.12, 11.34], [5.279, 3.87, 9.013], [4.254, 6.736, 17.073], [10.352, 9.984, 6.817], [3.402, 1.684, 16.95], [9.779, 9.562, 13.002], [9.738, 0.863, 8.948], [0.59, 5.502, 15.008], [5.798, 6.813, 7.231], [9.126, 5.087, 10.399], [4.536, 1.378, 9.055], [9.944, 0.983, 7.347], [3.575, 8.362, 7.679], [7.26, 6.236, 13.395], [6.461, 5.6, 6.402], [6.023, 1.628, 16.949], [6.073, 9.755, 7.072], [1.874, 3.59, 11.737], [9.519, 5.755, 8.967], [6.605, 8.215, 6.92], [3.15, 3.108, 7.438], [6.627, 10.364, 8.488], [1.504, 2.949, 9.367], [10.481, 7.232, 7.076], [4.802, 0.971, 22.406], [3.21, 8.778, 15.646], [1.3, 7.692, 23.796], [1.297, 8.946, 22.213], [7.612, 7.153, 18.194], [6.548, 5.108, 22.696], [4.847, 9.837, 18.536], [1.302, 6.221, 22.408], [6.548, 3.733, 24.166], [8.296, 8.948, 22.213], [10.049, 5.11, 22.696], [4.801, 2.441, 23.798], [3.046, 7.488, 20.109], [1.151, 3.695, 20.109], [10.433, 0.896, 18.983], [4.959, 3.804, 17.847], [8.299, 6.224, 22.406], [7.969, -0.01, 15.955], [1.462, 9.939, 18.481], [1.302, 3.695, 22.216], [6.404, 7.581, 20.452], [6.518, 10.148, 20.592], [2.968, 6.088, 18.617], [1.259, 8.612, 20.012], [3.203, 0.647, 18.673], [3.051, 1.293, 24.224], [3.049, 3.734, 24.174], [8.867, 2.348, 15.635], [8.313, 3.678, 20.063], [10.044, 1.295, 24.223], [3.051, 6.545, 24.224], [6.667, 4.804, 20.615], [9.942, 2.448, 20.168], [6.348, 5.59, 17.894], [9.068, 0.405, 13.44], [6.549, 8.985, 24.171], [8.3, 0.976, 22.397], [4.799, 6.223, 22.404], [3.036, 10.038, 20.563], [10.047, -0.142, 22.697], [4.975, 3.749, 20.071], [6.548, 6.542, 24.223], [10.049, 6.544, 24.222], [4.805, 8.948, 22.211], [4.796, 3.696, 22.215], [3.049, -0.141, 22.696], [1.397, 6.879, 15.146], [10.14, 10.144, 20.487], [1.298, 0.971, 22.413], [4.78, 8.656, 20.209], [4.801, 7.692, 23.796], [10.015, 4.951, 20.49], [3.05, 8.986, 24.165], [8.299, 2.442, 23.792], [6.462, 0.833, 18.813], [4.855, 5.735, 19.271], [8.299, 3.7, 22.21], [6.554, 1.292, 24.22], [8.298, 7.693, 23.797], [10.048, 3.736, 24.167], [6.552, -0.144, 22.695], [3.031, 4.537, 20.491], [1.671, 1.948, 19.214], [7.742, 8.627, 16.754], [8.046, 8.535, 20.136], [1.382, 4.837, 18.503], [1.299, 2.444, 23.8], [6.784, 2.41, 19.972], [3.05, 5.106, 22.7], [10.044, 8.986, 24.168], [9.909, 7.688, 19.929], [5.984, 8.311, 15.79], [8.558, 1.524, 18.155], [4.573, 3.268, 15.24], [2.856, 2.848, 13.851], [2.465, 7.92, 13.463], [6.002, 8.14, 13.066], [8.753, 8.23, 13.26], [3.826, 1.367, 12.669], [7.777, 9.674, 18.474], [8.398, 4.362, 15.372], [9.559, 7.969, 16.578], [1.388, 4.202, 14.579], [9.942, 6.195, 18.22], [6.593, 5.331, 15.972], [5.61, 4.862, 14.02], [4.502, 1.812, 19.554], [10.193, 5.158, 16.326], [7.154, 3.419, 13.886], [1.03, 8.85, 16.319], [8.105, 4.556, 18.238], [7.391, 1.336, 14.189]]}, "notes_on_the_results": {"known_limit": "Where our DFT code holds a lanthanide's 4f shell in the core, it uses pslibrary's PAW files with an added f projector. That projector was set by agreement with VASP, so a repeat in VASP isn't wholly independent. "}, "run_times": ["melt and quench of 2 cells with the learned potential PET-MAD, 64 runs (164 atoms): 2,358 to 5,002 s each on 4 vCPUs (AMD EPYC, Intel Xeon).", "r²SCAN relaxation in our DFT code, 128 runs (164 atoms): 153 to 1,364 s each on 16 vCPUs (AMD EPYC, Intel Xeon).", "HSE06 single point in our DFT code, 4 runs (164 atoms): 832 to 1,126 s each on 16 vCPUs (AMD EPYC, Intel Xeon)."]}